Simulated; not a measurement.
{"compound": "Ta2(NEt2)4Cl6", "formula": "C16H40Cl6N4Ta2", "g_per_mol": 863.1, "ligands_with_charges_guessed_from_their_bond_lengths": {"NEt2": "CC[N-]CC, bound by 1 N", "Cl": "[Cl-], bound 4 by 1 Cl, 2 by 1 Cl to 2 metal atoms"}, "crystal": "The start is a measured structure (at 100 K, Stephan Peter Blöß et al., 2009, Zeitschrift f\\\"ur Kristallographie - New Crystal Structures 224 499; COD 8102488). As it's used here, it's in P-1 and is made of molecules, with 2 C16H40Cl6N4Ta2 in a primitive cell.", "method": "Plane-wave PAW DFT in VASP 6.6.1, at 520 eV, without spin–orbit coupling. rev-vdW-DF2 relaxed the crystal, with its cell and in its starting symmetry unless a mode at Γ proved clearly unstable, and the free molecule. r²SCAN-D4, r²SCAN+rVV10 and, in all but the dearest crystals, PBE0-D4 are single points on those structures. The compound is taken to stay this crystal and to evaporate whole: melting, other crystal forms, the loss of a ligand and decomposition weren't calculated, so a value doesn't show that it can be sublimed. Each molecule is in a cube that keeps it over 9 Å from its images, with a dipole correction. The crystal's k-mesh is 2×2×2 for its energies, in a primitive cell of 9.2×11.0×14.1 Å, and repeats over at least 10.5 Å for its relaxation. PBE0's exact exchange is cut off at 7 Å in both phases. No other size of molecule was tried in the vapour. Its vibrations weren't calculated, so it has no vapour pressure, and the crystal's stability is untested.", "known_errors": ["In a check against measurements, rev-vdW-DF2 met our marks for enthalpies and temperatures, but missed our mark for changes between like compounds. They're mostly halides, carbonyls, cyclopentadienyls and β-diketonates, with no amide or alkoxide. Some vibrations, single points and gases' shapes were redone after its first scores.", "On 69 measured crystals the enthalpy's mean error was 13% in rev-vdW-DF2, 13% in r²SCAN-D4, 19% in r²SCAN+rVV10 and 11% in PBE0-D4, with biases of +8%, +3%, +17% and +3%. Part of that is the measurements', as two of one compound differ by 13% on average, in the 39 that have several. In rev-vdW-DF2 the change between 92 like pairs was off by 14 kJ/mol (81% of its mean size), with the right sign in 40 of the 53 changes of 10 kJ/mol or more.", "On 29, the kelvins at which a measured pressure is reached were off by 8%, 12%, 8% and 12%, in that order of methods, and the pressures by a mean 1.0, 1.6, 1.0 and 1.7 powers of ten. For the 16 metal-organics, hypothetical packings included, log10 of the calculated pressure over the measured one averaged +1.2, +1.9, +0.1 and +2.4, and 9 M(acac)3's entropies of sublimation were 12 to 20% too high, which r²SCAN+rVV10's high enthalpies offset.", "Hypothetical packings were off by 24% in 25 enthalpies and 15% in 6 temperatures, in rev-vdW-DF2. The worst temperature, ZrBr4's, was off by -44%.", "A second DFT program, our DFT code, repeated 44 early crystals' static energies on the same structures. It differed by a mean 1.5% in r²SCAN+rVV10, but was always lower in rev-vdW-DF2: by 4 to 7% for compounds with carbon, and by up to 18% for halides.", "In small crystals, 680 eV (six tested) or finer grids (five) moved the static energies by 0.6% at most. Another 3 Å on the least vacuum and the mesh's least repeat (eleven) moved them by up to 0.3%, or 2% in SbI3. A larger cell for the vibrations moved six crystals' entropies by up to 1.6%, and their lowest optical modes by up to 7%, but in 39 whose first cell had forces of over 0.04 eV/Å it moved the entropy by up to 6%, and in 17 of those a low mode by 10 to 58%. ", "For a random 30 early molecules of over 35 atoms, a longer search of the gas's shapes, from another seed, gained at most 0.6 kJ/mol (0.3% of the static energy). "], "spin": {"net_unpaired_electrons": "0", "about": "No other spin of the crystal's own molecule was calculated. The monomer's spin was chosen separately."}, "sublimation": [{"change": "Ta2(NEt2)4Cl6, crystal → Ta2(NEt2)4Cl6, gas", "static_energy_kJ_per_mol": {"rev-vdW-DF2": 181.5, "r²SCAN-D4": 154.5, "r²SCAN+rVV10": 184.3, "PBE0-D4": 149.6, "range": "34.7 kJ/mol, 21% of their mean size"}, "enthalpy_at_298_K_kJ_per_mol_guessed_as_2RT_less": {"rev-vdW-DF2": 176.5, "r²SCAN-D4": 149.6, "r²SCAN+rVV10": 179.3, "PBE0-D4": 144.6, "range": "34.7 kJ/mol, 21% of their mean size"}}, {"change": "1/2 Ta2(NEt2)4Cl6, crystal → TaC8Cl3H20N2 (the monomer), gas", "static_energy_kJ_per_mol": {"rev-vdW-DF2": 130.1, "r²SCAN-D4": 112.7, "r²SCAN+rVV10": 132.7, "PBE0-D4": 108.6, "range": "24.1 kJ/mol, 20% of their mean size"}, "enthalpy_at_298_K_kJ_per_mol_guessed_as_2RT_less": {"rev-vdW-DF2": 125.1, "r²SCAN-D4": 107.8, "r²SCAN+rVV10": 127.7, "PBE0-D4": 103.6, "range": "24.1 kJ/mol, 21% of their mean size"}}], "parts_of_the_first_static_energy_kJ_per_mol": {"parting_the_rigid_molecules_in_rev-vdW-DF2": 193.6, "their_relaxing_in_the_gas_in_rev-vdW-DF2": -12.1, "the_D4_term_of_r²SCAN-D4": 98.7, "the_D4_term_of_PBE0-D4": 159.0}, "in_rev-vdW-DF2": {"mean_bonds_Å": {"measured": {"Ta–Cl": 2.491, "Ta–N": 1.939}, "relaxed_crystal": {"Ta–Cl": 2.503, "Ta–N": 1.958}, "gas": {"Ta–Cl": 2.487, "Ta–N": 1.969}}, "crystal": {"density_g_per_cm3": 2.042, "short_contacts_between_molecules_Å": {"Cl···H": 2.75, "H···H": 2.15, "Cl···C": 3.51}, "space_group": "P-1", "hall_symbol": "-P 1", "cell_Å_and_degrees": [9.167, 10.955, 14.092, 83.429, 87.665, 87.484], "fractional_sites": "Ta 0.9150 0.8591 0.0890; Ta 0.4693 0.3541 0.4229; Cl 0.9679 0.7505 0.9546; Cl 0.8841 0.0089 0.1972; Cl 0.8357 0.0455 0.9608; Cl 0.4903 0.2328 0.5724; Cl 0.4503 0.5135 0.2937; Cl 0.3223 0.5140 0.5186; N 0.9952 0.7344 0.1858; N 0.7141 0.8047 0.0917; N 0.6130 0.2627 0.3494; N 0.2971 0.2709 0.3888; C 0.0468 0.5144 0.1628; C 0.0842 0.7590 0.3480; C 0.5168 0.9177 0.1786; C 0.6284 0.6242 0.0213; C 0.9430 0.6083 0.2053; C 0.1224 0.7568 0.2418; C 0.6254 0.8076 0.1821; C 0.6304 0.7644 0.0145; C 0.7546 0.0794 0.4288; C 0.6620 0.3021 0.1731; C 0.2172 0.0988 0.2999; C 0.0425 0.3564 0.4088; C 0.6236 0.1264 0.3698; C 0.7173 0.3103 0.2729; C 0.2813 0.2258 0.2950; C 0.1628 0.2677 0.4501; H 0.0631 0.5390 0.0852; H 0.0000 0.4229 0.1742; H 0.1543 0.5076 0.1957; H 0.0029 0.8336 0.3592; H 0.1839 0.7736 0.3856; H 0.0408 0.6712 0.3806; H 0.5745 0.0043 0.1636; H 0.4571 0.9174 0.2480; H 0.4360 0.9151 0.1234; H 0.7402 0.5843 0.0144; H 0.5779 0.5851 0.0897; H 0.5647 0.5965 0.9635; H 0.8348 0.6070 0.1745; H 0.9278 0.5843 0.2834; H 0.1675 0.8454 0.2128; H 0.2092 0.6856 0.2317; H 0.6991 0.8091 0.2418; H 0.5675 0.7207 0.1962; H 0.5177 0.8041 0.0186; H 0.6796 0.8018 0.9453; H 0.8584 0.1082 0.3930; H 0.7465 0.1127 0.4997; H 0.7569 0.9781 0.4384; H 0.6453 0.2063 0.1608; H 0.7435 0.3384 0.1186; H 0.5590 0.3564 0.1630; H 0.2811 0.0299 0.3460; H 0.2189 0.0704 0.2273; H 0.1025 0.0978 0.3263; H 0.0783 0.4518 0.4030; H 0.0143 0.3363 0.3373; H 0.9427 0.3496 0.4549; H 0.6300 0.0878 0.3006; H 0.5221 0.0947 0.4075; H 0.8220 0.2571 0.2818; H 0.7379 0.4064 0.2822; H 0.3901 0.2244 0.2592; H 0.2135 0.2938 0.2500; H 0.1902 0.2901 0.5213; H 0.1247 0.1725 0.4604"}, "gas": {"Ta2(NEt2)4Cl6": {"search": "The learned potential OrbMol-v2 relaxed 40 shaken starts, with any groups turned, and no other isomer tried. DFT relaxed the shape that it has in the crystal's start, and the potential's lowest. They ended within 0.3 kJ/mol.", "ligand_atoms_at_bonding_distance": "Ta has 4 Cl and 2 N (×2)", "dipole_D": 0.0, "structure_Å": "Ta -0.013 -2.012 -0.115; Ta 0.013 2.012 0.115; Cl -1.668 -1.656 -1.758; Cl 1.645 -1.867 1.557; Cl -1.645 1.867 -1.557; Cl 1.668 1.656 1.758; Cl -1.149 -0.061 1.205; Cl 1.149 0.061 -1.205; N 1.097 -3.253 -1.166; N -1.141 -3.349 0.790; N -1.097 3.253 1.166; N 1.141 3.349 -0.790; C 0.440 -4.035 -3.460; C 3.296 -4.265 -0.547; C -0.496 -4.396 2.979; C -3.353 -4.256 0.061; C -0.440 4.035 3.460; C -3.296 4.265 0.547; C 0.496 4.396 -2.979; C 3.353 4.256 -0.061; C 0.481 -4.335 -1.961; C 2.561 -3.168 -1.317; C -0.540 -4.523 1.456; C -2.603 -3.263 0.950; C -0.481 4.335 1.961; C -2.561 3.168 1.317; C 0.540 4.523 -1.456; C 2.603 3.263 -0.950; H -0.107 -3.101 -3.650; H -0.074 -4.853 -3.986; H 1.449 -3.944 -3.888; H 4.383 -4.148 -0.681; H 3.024 -5.272 -0.898; H 3.075 -4.193 0.528; H 0.064 -3.497 3.274; H 0.007 -5.275 3.409; H -1.504 -4.341 3.416; H -3.129 -4.065 -0.999; H -3.094 -5.299 0.296; H -4.438 -4.141 0.208; H 0.107 3.101 3.650; H 0.074 4.853 3.986; H -1.449 3.944 3.888; H -3.075 4.193 -0.528; H -4.383 4.148 0.681; H -3.024 5.272 0.898; H -0.064 3.497 -3.274; H -0.007 5.275 -3.409; H 1.504 4.341 -3.416; H 3.129 4.065 0.999; H 3.094 5.299 -0.296; H 4.438 4.141 -0.208; H -0.542 -4.491 -1.590; H 1.038 -5.272 -1.776; H 2.892 -2.183 -0.960; H 2.814 -3.216 -2.391; H 0.482 -4.649 1.069; H -1.109 -5.426 1.166; H -2.858 -3.430 2.012; H -2.921 -2.240 0.708; H 0.542 4.491 1.590; H -1.038 5.272 1.776; H -2.892 2.183 0.960; H -2.814 3.216 2.391; H -0.482 4.649 -1.069; H 1.109 5.426 -1.166; H 2.858 3.430 -2.012; H 2.921 2.240 -0.708"}, "TaC8Cl3H20N2 (the monomer)": {"search": "The learned potential OrbMol-v2 relaxed 40 shaken starts, with its groups turned and its ligands swung about the metal. DFT relaxed the shape that it has in the crystal's start, and the potential's lowest. They ended within 0.3 kJ/mol.", "net_unpaired_electrons": 0, "ligand_atoms_at_bonding_distance": "Ta has 3 Cl and 2 N", "dipole_D": 5.04, "structure_Å": "Ta -0.229 -0.088 -0.205; Cl -1.213 2.093 -0.269; Cl 0.549 -2.349 -0.325; Cl -1.904 -0.734 -1.701; N -0.409 -0.230 1.728; N 1.484 0.645 -0.768; C -0.424 -2.198 3.266; C -0.779 1.592 3.404; C 3.733 -0.453 -0.765; C 2.115 2.850 -1.755; C -1.233 -1.265 2.365; C 0.227 0.758 2.611; C 2.703 0.371 0.006; C 1.635 1.420 -2.006; H 0.395 -2.663 2.698; H -1.074 -2.996 3.653; H 0.000 -1.664 4.129; H -1.492 2.081 2.725; H -0.247 2.371 3.971; H -1.339 0.979 4.125; H 4.136 0.100 -1.626; H 3.284 -1.390 -1.124; H 4.577 -0.702 -0.104; H 1.433 3.368 -1.066; H 3.131 2.871 -1.333; H 2.136 3.406 -2.704; H -1.710 -1.856 1.565; H -2.053 -0.788 2.931; H 0.833 1.433 1.984; H 0.931 0.244 3.293; H 2.411 -0.183 0.914; H 3.144 1.327 0.347; H 2.322 0.891 -2.691; H 0.654 1.449 -2.508"}}}, "run_times": ["r²SCAN single point on a molecule, to choose its spin, in VASP (68 atoms): 86 s on 32 vCPUs (Intel Xeon).", "rev-vdW-DF2 relaxation of a crystal and its cell in VASP (136 atoms): 1,357 s on 16 vCPUs (AMD EPYC).", "single points on a crystal, up to r²SCAN+rVV10, in VASP (136 atoms): 1,706 s on 16 vCPUs (AMD EPYC).", "single points on a crystal, up to PBE0, in VASP (136 atoms): 6,731 s on 32 vCPUs (AMD EPYC).", "rev-vdW-DF2 single point on a molecule in its crystal's shape, in VASP, 2 runs (68 atoms): 140 to 194 s each on 32 vCPUs (AMD EPYC).", "a search of a molecule's shapes, with the learned potential OrbMol-v2, 3 runs (34 to 68 atoms): 94 to 306 s each on 8 vCPUs (Intel Xeon).", "rev-vdW-DF2 relaxation of a molecule in VASP, 2 runs (68 atoms): 1,962 to 2,067 s each on 32 vCPUs (AMD EPYC).", "single points on a molecule, up to r²SCAN+rVV10, in VASP (68 atoms): 650 s on 32 vCPUs (AMD EPYC).", "single points on a molecule, up to PBE0, in VASP (68 atoms): 600 s on 32 vCPUs (AMD EPYC).", "r²SCAN single point on a molecule, to choose its spin, in VASP (34 atoms): 62 s on 16 vCPUs (AMD EPYC).", "rev-vdW-DF2 relaxation of a molecule in VASP, 2 runs (34 atoms): 823 to 1,712 s each on 16 vCPUs (AMD EPYC).", "single points on a molecule, up to r²SCAN+rVV10, in VASP (34 atoms): 460 s on 16 vCPUs (AMD EPYC).", "single points on a molecule, up to PBE0, in VASP (34 atoms): 179 s on 16 vCPUs (AMD EPYC)."]}